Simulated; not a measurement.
{"series": "Si2Cl6* → SiCl2SiCl3* + Cl* on NiSi₂(111)", "what_changes": "the layer that covers the face", "about": "These values are gathered from the members' own records, and the series may have further members that aren't given here. A pair of members is compared in the methods that have both. The methods disagree on it if two put it in opposite orders, each by more than any stated margin, and it's otherwise too close to tell if one is within that margin. Signs are counted likewise. A percentage is null where the mean size is within the margin. Agreement between methods doesn't show that they're right.", "quantities": [{"quantity": "the top above the free molecule, in eV", "methods_and_checks": ["Plane-wave PAW DFT. rev-vdW-DF2 made the structures and vibrations, from starts that learned potentials proposed, and r²SCAN+rVV10, optB88-vdW and RPBE are single points on those structures. optB88-vdW is close kin to rev-vdW-DF2, so their agreement shows little. RPBE has no dispersion, so it binds large fragments too weakly, to the slab and to each other. A star marks what is adsorbed. Energies are electronic, with no zero-point energy unless they say so. PET-MAD ran with D3 dispersion. A covered cell keeps its whole layer, and no barrier to getting through that is counted. Against 15 barriers of small molecules on Ru, Rh, Ir and NiAl, derived from measurements (three are those of functionals that match molecular beams, one of them RPBE), the mean absolute error was 0.41 eV (46% of the mean size) in rev-vdW-DF2, 0.50 (55%) in r²SCAN+rVV10, 0.35 (39%) in optB88-vdW and 0.16 (18%) in RPBE. On average rev-vdW-DF2 put the 7 from the gas 0.56 eV (77%) too low, the 5 splittings on the surface 0.29 eV (31%) too low and the 3 recombinations 0.28 eV (22%) too high. In rev-vdW-DF2, 29 differences between them of over 0.2 eV (0.87 on average) were 58% off, and 86% had the right sign. So rev-vdW-DF2 missed our pass mark (0.2 eV and 25%, with differences under 50% off and 85% right in sign). RPBE met it. Trends between faces are barely tested. No measured case had a halogen, a precursor or a large ligand, or was on Mo or a silicide. That check is of clean faces. Among spectators only two values were checked, water's binding among O on Ru and CO's barrier to burning among O on Rh (with 0.44 of a layer, against the measured 0.5), and the mean absolute error was 0.18 eV (20% of the mean size) in rev-vdW-DF2, 0.33 (37%) in r²SCAN+rVV10, 0.18 (21%) in optB88-vdW and 0.27 (30%) in RPBE. These are too few for a pass."], "members": [{"member": "none", "r²SCAN+rVV10": 0.29, "optB88-vdW": -0.01, "RPBE": 1.47}, {"member": "CO*, 6 in the cell, or 5.2 a nm²", "note": "Its own record lists doubts.", "rev-vdW-DF2": 0.26, "r²SCAN+rVV10": 0.4, "optB88-vdW": 0.03, "RPBE": 2.4}, {"member": "Cl*, 9 in the cell, or 7.8 a nm²", "note": "The saddle's mode hardly changes the reacting Si–Cl distance, so it's mainly another motion, such as a turn, a slide or an approach to the slab. Its own record lists doubts. ", "rev-vdW-DF2": 2.72, "r²SCAN+rVV10": 2.97, "optB88-vdW": 2.5, "RPBE": 4.72}, {"member": "Ni*, 18 in the cell, or 15.6 a nm²", "note": "The saddle's mode hardly changes the reacting Si–Cl distance, so it's mainly another motion, such as a turn, a slide or an approach to the slab.", "rev-vdW-DF2": -0.9, "r²SCAN+rVV10": -1.19, "optB88-vdW": -0.89, "RPBE": 0.9}, {"member": "Si*, 18 in the cell, or 15.6 a nm²", "r²SCAN+rVV10": 0.17, "optB88-vdW": 0.0, "RPBE": 1.51}]}]}